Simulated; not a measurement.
{"formula": "CsCaICl2", "space_group": "P4/mmm", "property": "refractive index and optical absorption", "method": {"name": "r²SCAN with spin–orbit coupling, by independent particles, with the shift that would give HSE06's gap without the coupling, and without excitons, local fields or phonons", "program": "dft", "known_error": "In our tests it missed 15 measured gaps of compounds of Tl, Pb or Bi by 0.4 eV on average, mostly too low, and eight refractive indices were 4% too high."}, "notes": ["Each transition is smeared by 0.1 eV, which limits how well an onset is placed.", "The onsets rest on HSE06's gap, which is too narrow in such halides, and leave out excitons, which lower a real edge and so take back part of that error. In our tests on five, that gap lay from 1.5 eV under the measured edge of absorption to 0.3 above it.", "The remaining notes are on the crystal's structure and ground state.", "The gap of a halide in r²SCAN+rVV10 is typically 25 to 35% too narrow, by our tests.", "With spin–orbit coupling a gap in r²SCAN+rVV10 is usually too narrow, so it needn't be nearer the real one than the gap without."], "values": {"refractive_index_at_long_wavelengths": 1.72, "electronic_permittivity": 2.97, "refractive_index_at_589_nm": 1.75, "refractive_index_at_589_nm_by_polarisation": {"across c": 1.74, "along c": 1.77}, "birefringence_at_long_wavelengths": 0.023, "birefringence_at_589_nm": 0.028, "abbe_number": 36, "onset_of_direct_absorption_at_1_per_μm_eV": 5.77, "onset_above_band_gap_eV": 0.13, "onset_of_direct_absorption_at_10_per_μm_eV": 6.17, "direct_absorption_at_589_nm_per_μm": 0, "efficiency_of_an_ideal_solar_cell_0.5_μm_thick_by_direct_absorption_percent": 0.0}, "structure": {"cell": {"a": 5.407, "c": 6.138}, "sites": [["Cs", "1a", 0, 0, 0], ["Ca", "1d", 0.5, 0.5, 0.5], ["I", "1c", 0.5, 0.5, 0], ["Cl", "2e", 0, 0.5, 0.5]], "relaxed_in": "r²SCAN+rVV10", "starting_structure": "a calculated one from the Alexandria database"}, "ground_state": {"method": "r²SCAN+rVV10", "program": "dft", "energy_above_hull_meV_per_atom": 43, "magnetic_order": "none"}, "notes_on_the_results": {"notes": ["Every transition is moved up by 0.67 eV, which without the coupling would make the least direct gap 6.02 eV, as in HSE06. The coupling narrows r²SCAN's least direct gap by 0.31 eV, to 5.04 eV, which the shift makes 5.71 eV. It narrows r²SCAN's band gap by 0.22 eV, and the same change turns the 5.86 eV in HSE06 into 5.63 eV.", "Some polarisation reaches 1 per μm at 5.71 eV, and at 5.85 eV all of them do, a spread of 0.14 eV. By axis, it is first reached at 5.85 eV across c and 5.71 eV along c.", "Up to 13 eV, the mean ε₂, smoothed by 0.1 eV, has peaks of 4.6 at 7.3 eV and 3.6 at 9.5 eV.", "Without the coupling, by the same functional and shift, absorption would reach 1 per μm at 6.02 eV, which is 0.16 eV above its band gap of 5.86 eV; the index at 589 nm would be 1.75; the Abbe number would be 36.0; a film's efficiency would be 0.0%."]}, "run_times": {"this_property": ["r²SCAN single point, 2 runs (5 atoms): 9 s (54 k-points) and 10 s (200 k-points) on 4 vCPUs (Intel Xeon).", "r²SCAN single point with band energies, 2 runs (5 atoms, 54 k-points): 7 s (bands at 43 k-points) and 9 s (bands at 6 k-points) on 4 vCPUs.", "HSE06 single point (5 atoms, 32 k-points): 3 s on 16 vCPUs (AMD EPYC).", "r²SCAN+SOC single point with band energies (5 atoms, 54 k-points, with a search for the band edges over many further k-points): 6 s on 16 vCPUs (Intel Xeon).", "r²SCAN+SOC single point with independent-particle optics (5 atoms, 108 k-points, 13,500-point k-mesh for the optics, 124 bands): 9.2 min on 16 vCPUs (Intel Xeon).", "r²SCAN single point with independent-particle optics (5 atoms, 108 k-points, 13,500-point k-mesh for the optics, 62 bands): 21 s on 16 vCPUs (AMD EPYC).", "r²SCAN single point with independent-particle optics (5 atoms, 5×5×5 k-mesh, 62 bands, k·p interpolation between the k-points): 32 s on 4 vCPUs (Intel Xeon).", "Together these used 2.7 vCPU-hours."]}}